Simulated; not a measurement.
{"formula": "Au6Bi5", "space_group": "Cmmm", "property": "plasma frequency and Fermi velocity", "method": {"name": "r²SCAN", "program": "The DFT code and BoltzTraP2 26.3.1", "known_error": "In our tests on 28 metals, its plasma frequencies missed the measured ones by 13% in the median and were mostly too high, most of all in the magnets Fe and FeSn, at 1.7 and 2.6 times the measured."}, "notes": ["BoltzTraP2 interpolated the bands from 996 irreducible k-points. The sums over the Fermi surface are at 300 K, without spin–orbit coupling. The plasma frequency is Drude's, unscreened. All electrons are taken to have one mean free path λ, which isn't calculated. Correlations that make electrons heavier are left out."], "values": {"plasma_frequency_eV": 6.13, "rms_fermi_velocity_1e5_m_per_s": 9.34, "resistivity_times_mean_free_path_1e-16_ohm_m2": 12.9, "lowest_plasma_frequency_eV": 5.01, "highest_plasma_frequency_eV": 6.87, "resistivity_times_mean_free_path_along_best_axis_1e-16_ohm_m2": 10.6, "resistivity_times_mean_free_path_along_worst_axis_1e-16_ohm_m2": 18.0}, "structure": {"cell": {"a": 4.23, "b": 30.597, "c": 4.102}, "sites": [["Au", "4i", 0, 0.0435, 0], ["Au", "4i", 0, 0.3965, 0], ["Au", "4j", 0, 0.217, 0.5], ["Bi", "2c", 0.5, 0, 0.5], ["Bi", "4i", 0, 0.3018, 0], ["Bi", "4j", 0, 0.1193, 0.5]], "relaxed_in": "r²SCAN", "starting_structure": "a calculated one from the Alexandria database"}, "ground_state": {"method": "r²SCAN", "program": "dft", "energy_above_hull_meV_per_atom": 52, "magnetic_order": "none"}, "notes_on_the_results": {"notes": ["The plasma frequency is 6.87 eV along c, 6.35 along a and 5.01 along b, with a root mean square of 6.13. On their own k-mesh, these sums have 0.40 states per eV and atom at the Fermi level.", "The resistivity times λ is 10.6 × 10⁻¹⁶ Ω m² along c, 12.1 along a and 18.0 along b, with a harmonic mean of 12.9."]}, "run_times": {"this_property": ["r²SCAN single point with band energies, 8 runs (11 atoms, 168 k-points): from 9 s (bands at 65 k-points) to 43 s (bands at 320 k-points) on 16 vCPUs (AMD EPYC), summing to 3.6 min.", "BoltzTraP2, band interpolation and Boltzmann transport, 4 runs (11 atoms, 10 bands): from 14 s (65 irreducible k-points) to 20 s (996 irreducible k-points) on 4 vCPUs (Intel Xeon), summing to 66 s.", "Together these used 63 vCPU-minutes."]}}